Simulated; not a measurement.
{"material": "amorphous SiO₂/largely crystalline HfO₂ with an oxide layer of 50% Dy and 50% La", "family": "dipole layers between amorphous silica and largely crystalline hafnia", "design": {"dopant": "La", "codopant": "Dy", "share": 50}, "added_cations_1e14_per_cm2": {"Dy": 3.63, "La": 3.63}, "method": "Learned potentials made this structure. NEP89 quenched the two films, and PET-MAD relaxed them, and then, with every mass set to 25 u, melted the middle of the stack at 5000 K, held it at 3200 K for 4.5 ps, cooled it to 1400 K in 9 ps and then to 100 K, and relaxed it. r²SCAN in our DFT code at 500 eV (PAW, Γ point, dipole correction) then relaxed it for up to 12 steps, towards 0.12 eV/Å. Atoms tagged 0 stayed where the potentials put them, and those tagged 2 moved as one body. The undoped stacks' and crystalline oxides' values were calculated beforehand in our DFT code, with the same PAW files. A threshold shift is the vacuum step of a blank, which is the same stack with a layer of HfO₂, less this stack's. The learned potential is poor for open 4f shells, so it melted Y in place of Dy, and only the DFT relaxation tells the two apart. There Dy is trivalent, with its 4f electrons held in the core, so their levels are left out of the gap.", "check_against_measurements": "This method missed its check: for six elements, differences between mean shifts were 0.32 V off, where 0.25 was allowed and predicting no change gives 0.44. That supports a large change's direction, and not its size. The other quantities are unchecked. Measured with Dy alone, in other stacks: about −0.25 V from a 1 nm cap, of which an unknown share reached the interface (Van Elshocht et al., Journal of Vacuum Science and Technology B 27, 209, 2009).", "limits": "There is no silicon channel, gate metal or fixed charge, and the layer was put at the interface by hand. The potentials have no explicit long-range electrostatics. PET-MAD's energies favour large dipoles more than r²SCAN's do, so it probably exaggerates differences between layers. The slab's free faces can set its gap. The melt's height is fixed by an assumed volume for each oxide, which the added thickness mostly repeats.", "note": "This is one small glass. Its step scatters from glass to glass by 0.6 to 1.2 V, depending on the layer, so only the mean of many is a prediction. A state's shares are as our DFT code divides it among the atoms, and another division would give other shares.", "caution": "Some of these results are doubtful; see the notes after them.", "zero_of_the_shifts": "The blank only adds HfO₂ to HfO₂, which should shift nothing, yet its vacuum step lies 0.26 ± 0.05 V from that of the stack with no layer, for an unknown cause. So the zero of these shifts is unsure by about that much, and those from the blank were mostly more negative than the measured ones.", "threshold_shift_of_all_cells_V": {"mean": -0.479, "standard_error": 0.073, "cells": 128, "mean_from_the_stack_with_no_layer": -0.215}, "r2SCAN": {"vacuum_step_hafnia_less_silica_eV": -1.707, "slab_gap_eV": 3.889, "highest_filled_state_shares": {"O": 0.95, "Si": 0.02, "Hf": 0.01, "La": 0.01, "Dy": 0.01}, "lowest_empty_state_shares": {"O": 0.41, "Si": 0.0, "Hf": 0.59, "La": 0.0, "Dy": 0.0}, "threshold_shift_V": 0.823, "largest_force_left_eV_per_angstrom": 0.075, "dopants": {"Dy": {"effective_coordination_number": 5.63, "oxygen_bond_angstrom": 2.276, "share_of_its_oxygens_on_Si": 0.48, "share_of_its_oxygens_on_Hf": 0.67}, "La": {"effective_coordination_number": 4.55, "oxygen_bond_angstrom": 2.381, "share_of_its_oxygens_on_Si": 0.79, "share_of_its_oxygens_on_Hf": 0.42}}, "Si_O_Si_bridges": 38, "oxygens_on_one_Si": 20, "O_O_bonds": 0}, "structure_from_the_learned_potentials": {"cell_angstrom": [10.5, 10.5, 29.0], "elements": "O Si O O O O Si O O O Si O O Si O O Si Si Si O O Si O O O Si Si O Si O O O Si O O Si Si O O Si O Si O Si O O O O Si Si O O Si O O Si O O Si O O O O O O O Si O O O Si O O O Hf O O O O O Hf O O Hf O O Hf O O O Hf O O O Hf O O O Hf O Hf O O O O O O O O O O O Hf O O Hf Hf Hf O O Hf O O Hf Hf Hf Hf Hf Hf Hf O O O Hf Hf Hf O O O O O O Hf O O O La Dy O O O Dy O O Dy O O O La O Dy La O La", "tags": "01001000101100110111010010110011010010011000100000010010000101110110111111221222111211221221211221211122211212222211212222212122211111112111121211111111111111111111", "positions_angstrom": [[7.891, 5.193, 6.506], [9.432, 2.015, 10.655], [6.822, 0.282, 8.235], [1.609, 0.13, 8.186], [2.908, 3.628, 12.185], [0.536, 1.276, 6.064], [8.693, 3.921, 7.17], [8.406, 7.182, 8.207], [9.654, 7.672, 15.489], [0.491, 7.145, 8.099], [8.871, 4.703, 10.303], [7.911, 1.86, 10.045], [2.058, 3.404, 5.556], [9.74, 7.282, 9.145], [9.584, 6.174, 10.31], [4.803, 10.229, 9.974], [4.563, 2.6, 8.444], [4.175, 6.833, 11.925], [4.188, 4.182, 16.155], [7.533, 4.641, 11.142], [5.439, 8.671, 7.939], [1.207, 8.406, 10.807], [3.94, 5.146, 5.417], [1.858, 6.798, 5.826], [4.259, 6.366, 10.354], [4.308, 0.776, 6.115], [9.096, 6.756, 14.211], [2.384, 9.466, 10.528], [6.03, 9.64, 9.089], [7.02, 7.79, 6.033], [4.512, 8.45, 11.944], [1.862, 2.015, 10.376], [7.302, 1.797, 8.501], [10.226, 8.625, 9.97], [4.41, 7.724, 5.671], [0.564, 7.515, 6.503], [6.536, 0.741, 14.789], [9.622, 7.086, 5.875], [4.414, 2.258, 5.367], [3.843, 9.771, 11.187], [9.9, 3.556, 10.911], [1.221, 1.483, 8.988], [6.127, 2.892, 8.542], [3.434, 6.524, 6.153], [7.882, 5.784, 14.737], [3.928, 3.719, 7.49], [5.436, 10.142, 5.758], [4.317, 1.161, 7.707], [8.194, 6.815, 6.626], [3.628, 3.622, 5.901], [8.135, 2.38, 7.217], [0.632, 8.597, 12.292], [0.884, 2.815, 6.485], [3.536, 6.479, 7.763], [10.187, 1.258, 9.426], [1.424, 10.497, 6.564], [8.848, 4.271, 8.73], [2.868, 0.084, 5.828], [5.616, 8.594, 6.322], [2.825, 6.672, 12.802], [0.703, 9.109, 6.245], [6.758, 1.62, 16.164], [2.892, 9.864, 15.305], [7.112, 9.084, 10.167], [10.112, 3.799, 6.396], [4.196, 2.779, 10.001], [2.992, 6.159, 9.352], [1.507, 2.741, 8.001], [8.193, 7.804, 13.318], [9.555, 1.225, 12.047], [2.802, 3.34, 10.609], [1.849, 7.064, 10.13], [10.415, 6.208, 13.503], [0.498, 0.134, 14.307], [10.069, 0.894, 22.104], [8.322, 10.278, 21.817], [10.359, 3.327, 19.024], [6.57, 9.956, 23.629], [8.32, 7.554, 21.625], [8.317, 2.305, 21.618], [8.442, 4.538, 19.488], [4.839, 0.17, 17.888], [10.07, 5.654, 20.074], [4.818, 8.808, 23.206], [9.59, 8.067, 18.567], [1.38, 1.475, 17.75], [1.318, 8.81, 23.21], [1.318, 5.032, 21.819], [4.389, 7.342, 16.137], [4.818, 10.279, 21.814], [8.318, 3.556, 23.203], [6.53, 5.123, 19.964], [8.319, 5.029, 21.817], [9.674, 2.165, 16.254], [8.486, 9.282, 19.579], [3.07, 2.263, 23.573], [3.073, 7.514, 23.582], [5.179, 2.676, 18.684], [6.569, 6.143, 22.108], [2.846, 3.263, 19.491], [10.192, 6.676, 17.215], [5.844, 9.755, 15.263], [4.816, 5.031, 21.818], [6.565, 7.515, 23.577], [6.568, 2.264, 23.571], [3.756, 8.382, 18.442], [8.009, 2.811, 18.414], [4.815, 7.556, 21.622], [3.315, 0.432, 19.982], [4.816, 2.305, 21.617], [10.065, 2.262, 23.576], [1.318, 10.28, 21.817], [3.068, 0.894, 22.102], [1.315, 7.558, 21.627], [7.962, 0.352, 14.093], [6.645, 1.345, 18.154], [8.32, 8.808, 23.208], [3.046, 6.677, 17.635], [3.067, 9.956, 23.63], [1.315, 2.307, 21.62], [4.817, 3.556, 23.203], [10.07, 9.954, 23.633], [10.066, 7.512, 23.586], [9.892, 1.482, 18.294], [10.068, 6.146, 22.111], [1.286, 4.533, 19.771], [1.317, 3.558, 23.205], [6.57, 0.892, 22.102], [3.067, 6.146, 22.11], [9.682, 1.637, 14.189], [9.903, 0.412, 19.97], [10.153, 4.965, 16.019], [6.431, 0.497, 20.019], [3.277, 1.634, 18.426], [4.931, 9.466, 19.786], [4.694, 4.359, 19.638], [6.568, 4.704, 23.631], [8.452, 5.524, 17.835], [6.617, 8.534, 19.407], [8.24, 3.13, 14.018], [3.137, 5.807, 19.9], [10.068, 4.703, 23.633], [4.293, 9.293, 16.465], [3.066, 4.704, 23.633], [2.844, 4.891, 15.484], [5.578, 4.364, 15.364], [6.36, 3.728, 12.838], [8.088, 3.941, 16.061], [3.525, 2.68, 16.452], [5.516, 1.604, 13.876], [1.561, 7.544, 16.609], [1.116, 8.62, 14.496], [8.297, 0.099, 18.019], [0.951, 2.902, 14.269], [1.659, 4.967, 13.476], [2.43, 4.652, 9.69], [4.326, 4.988, 17.648], [5.352, 6.03, 12.717], [8.618, 9.455, 11.805], [1.366, 5.427, 17.985], [1.098, 3.474, 16.429], [6.098, 7.215, 14.461], [3.604, 0.396, 12.268], [2.909, 1.408, 13.996]]}, "structure_after_r2SCAN": {"cell_angstrom": [10.5, 10.5, 29.0], "elements": "O Si O O O O Si O O O Si O O Si O O Si Si Si O O Si O O O Si Si O Si O O O Si O O Si Si O O Si O Si O Si O O O O Si Si O O Si O O Si O O Si O O O O O O O Si O O O Si O O O Hf O O O O O Hf O O Hf O O Hf O O O Hf O O O Hf O O O Hf O Hf O O O O O O O O O O O Hf O O Hf Hf Hf O O Hf O O Hf Hf Hf Hf Hf Hf Hf O O O Hf Hf Hf O O O O O O Hf O O O La Dy O O O Dy O O Dy O O O La O Dy La O La", "tags": "01001000101100110111010010110011010010011000100000010010000101110110111111221222111211221221211221211122211212222211212222212122211111112111121211111111111111111111", "positions_angstrom": [[7.891, 5.193, 6.506], [9.43, 2.054, 10.614], [6.822, 0.282, 8.235], [1.609, 0.13, 8.186], [2.92, 3.627, 12.159], [0.536, 1.276, 6.064], [8.693, 3.921, 7.17], [8.406, 7.182, 8.207], [9.578, 7.713, 15.372], [0.491, 7.145, 8.099], [8.849, 4.733, 10.285], [7.901, 1.87, 10.048], [2.058, 3.404, 5.556], [9.74, 7.282, 9.145], [9.589, 6.183, 10.31], [4.824, 10.267, 9.976], [4.563, 2.6, 8.444], [4.162, 6.85, 11.85], [4.07, 4.282, 15.959], [7.481, 4.683, 11.057], [5.439, 8.671, 7.939], [1.212, 8.396, 10.766], [3.94, 5.146, 5.417], [1.858, 6.798, 5.826], [4.252, 6.392, 10.288], [4.308, 0.776, 6.115], [9.014, 6.802, 14.096], [2.423, 9.393, 10.4], [6.03, 9.64, 9.089], [7.02, 7.79, 6.033], [4.52, 8.459, 11.907], [1.844, 2.015, 10.382], [7.302, 1.797, 8.501], [10.231, 8.635, 9.943], [4.41, 7.724, 5.671], [0.564, 7.515, 6.503], [6.425, 0.786, 14.599], [9.622, 7.086, 5.875], [4.414, 2.258, 5.367], [3.828, 9.756, 11.135], [9.874, 3.593, 10.912], [1.221, 1.483, 8.988], [6.127, 2.892, 8.542], [3.434, 6.524, 6.153], [7.799, 5.838, 14.619], [3.928, 3.719, 7.49], [5.436, 10.142, 5.758], [4.317, 1.161, 7.707], [8.194, 6.815, 6.626], [3.628, 3.622, 5.901], [8.135, 2.38, 7.217], [0.672, 8.661, 12.249], [0.884, 2.815, 6.485], [3.536, 6.479, 7.763], [10.169, 1.308, 9.374], [1.424, 10.497, 6.564], [8.848, 4.271, 8.73], [2.868, 0.084, 5.828], [5.616, 8.594, 6.322], [2.801, 6.677, 12.687], [0.703, 9.109, 6.245], [6.664, 1.689, 15.954], [2.771, 9.982, 15.228], [7.106, 9.057, 10.142], [10.112, 3.799, 6.396], [4.191, 2.761, 10.0], [2.968, 6.153, 9.326], [1.507, 2.741, 8.001], [8.102, 7.87, 13.247], [9.605, 1.245, 11.982], [2.798, 3.331, 10.586], [1.8, 7.01, 10.126], [10.302, 6.256, 13.344], [0.303, 0.164, 14.313], [9.962, 1.084, 21.872], [8.214, 10.467, 21.585], [10.201, 3.423, 18.926], [6.462, 10.145, 23.397], [8.213, 7.744, 21.393], [8.209, 2.494, 21.386], [8.337, 4.651, 19.304], [4.732, 0.297, 17.7], [9.978, 5.796, 19.842], [4.711, 8.998, 22.974], [9.446, 8.177, 18.39], [1.274, 1.662, 17.582], [1.21, 9.0, 22.978], [1.21, 5.221, 21.588], [4.25, 7.426, 16.006], [4.711, 10.468, 21.583], [8.21, 3.745, 22.972], [6.423, 5.247, 19.77], [8.212, 5.219, 21.586], [9.572, 2.291, 16.101], [8.368, 9.419, 19.365], [2.962, 2.452, 23.342], [2.966, 7.704, 23.35], [5.09, 2.812, 18.472], [6.461, 6.333, 21.877], [2.768, 3.381, 19.328], [10.087, 6.725, 17.093], [5.735, 9.819, 15.105], [4.709, 5.22, 21.586], [6.458, 7.705, 23.345], [6.46, 2.453, 23.34], [3.643, 8.521, 18.288], [7.889, 2.934, 18.199], [4.707, 7.745, 21.39], [3.196, 0.574, 19.779], [4.709, 2.494, 21.386], [9.958, 2.451, 23.345], [1.21, 10.469, 21.585], [2.961, 1.084, 21.871], [1.208, 7.747, 21.396], [7.841, 0.407, 13.892], [6.54, 1.462, 17.934], [8.212, 8.997, 22.976], [2.934, 6.792, 17.525], [2.96, 10.146, 23.398], [1.208, 2.496, 21.388], [4.71, 3.745, 22.972], [9.963, 10.144, 23.401], [9.958, 7.702, 23.354], [9.776, 1.61, 18.098], [9.96, 6.335, 21.88], [1.172, 4.603, 19.585], [1.209, 3.747, 22.974], [6.463, 1.082, 21.87], [2.96, 6.335, 21.878], [9.581, 1.71, 14.065], [9.804, 0.527, 19.769], [10.027, 5.048, 15.878], [6.338, 0.642, 19.81], [3.184, 1.77, 18.223], [4.823, 9.609, 19.588], [4.596, 4.48, 19.425], [6.46, 4.893, 23.4], [8.314, 5.623, 17.663], [6.495, 8.678, 19.169], [8.125, 3.173, 13.873], [3.023, 5.956, 19.687], [9.96, 4.892, 23.402], [4.191, 9.377, 16.318], [2.959, 4.893, 23.402], [2.729, 4.941, 15.246], [5.479, 4.448, 15.208], [6.239, 3.759, 12.692], [7.978, 4.006, 15.902], [3.433, 2.772, 16.258], [5.393, 1.646, 13.7], [1.437, 7.648, 16.541], [1.019, 8.707, 14.459], [8.198, 0.223, 17.808], [0.831, 2.963, 14.097], [1.549, 5.03, 13.288], [2.424, 4.64, 9.68], [4.182, 5.083, 17.446], [5.327, 6.042, 12.635], [8.601, 9.5, 11.756], [1.282, 5.443, 17.782], [1.002, 3.577, 16.228], [6.016, 7.252, 14.382], [3.478, 0.347, 12.212], [2.808, 1.498, 13.858]]}, "notes_on_the_results": {"known_limit": "Where our DFT code holds a lanthanide's 4f shell in the core, it uses pslibrary's PAW files with an added f projector. That projector was set by agreement with VASP, so a repeat in VASP isn't wholly independent. "}, "run_times": ["melt and quench of 2 cells with the learned potential PET-MAD, 64 runs (164 atoms): 2,774 to 5,912 s each on 4 vCPUs (AMD EPYC, Intel Xeon).", "r²SCAN relaxation in our DFT code, 128 runs (164 atoms): 111 to 2,070 s each on 16 vCPUs (AMD EPYC, Intel Xeon).", "HSE06 single point in our DFT code, 4 runs (164 atoms): 469 to 1,177 s each on 16 vCPUs (AMD EPYC, Intel Xeon)."]}